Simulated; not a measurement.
{"formula": "KNp(SO4)2", "space_group": "P-1", "property": "electronic permittivity and Born charges", "method": {"name": "HSE06 perturbation theory, with the ions held, on the structure from r²SCAN, in its magnetic order", "program": "dft", "known_error": "In our tests of HSE06 on 15 magnetic insulators, beside four in which it gave no value or didn't finish, the electronic permittivity was typically 6% from the measured one, and no crystal's mean error was much over 10%, except in two compounds of Eu, whose values were 20 and 51% too high."}, "notes": ["The indices and the reflectance, at normal incidence, hold well below the gap and above the vibrations, and the polarisability is by Clausius and Mossotti's relation. A single permittivity is a mean over directions, and the single index and the reflectance follow from the mean electronic permittivity. The principal indices are listed lowest first, and the birefringence is their spread.", "Tensors have x along a and y in the plane of a and b, and a Born tensor is that of the atom at its site's listed position, with a row for each direction of the field. An element's sites are numbered in the structure's order.", "The structure's stability wasn't tested in HSE06.", "The values leave out spin–orbit coupling.", "The remaining notes are on the crystal's structure and ground state.", "A partly filled 5f shell has several states in r²SCAN, and a calculation can end in one that is up to 0.1 eV per atom above the lowest, with another gap and another ranking of the magnetic orders.", "The ground state's moments on neptunium are the spins alone, without the orbital moments that spin–orbit coupling brings. The real moments on neptunium, and their order, may be quite different, or they may vanish.", "r²SCAN puts the filled 5f levels of neptunium too high and the empty ones too low, so the real gap may be much wider than r²SCAN's, as it was by 1.5 to 2 eV in our tests of three dioxides.", "With spin–orbit coupling a gap in r²SCAN is usually too narrow, so it needn't be nearer the real one than the gap without.", "r²SCAN can choose the wrong magnetic order, or give one to a crystal that really has none."], "caution": "The crystal's structure or ground state is in some doubt; see the notes after the results.", "values": {"electronic_permittivity": 2.81, "refractive_index": 1.68, "principal_refractive_indices": [1.631, 1.7, 1.701], "birefringence": 0.07, "reflectance_below_the_gap": 0.064, "electronic_polarisability_Å3_per_formula_unit": 14.3, "electronic_permittivity_tensor": [[2.89, 0, 0], [0, 2.73, -0.11], [0, -0.11, 2.82]], "born_charges_e": [{"site": "K", "mean": 1.28, "tensor": [[1.16, -0.01, -0.06], [0, 1.38, 0.13], [-0.05, 0.15, 1.28]]}, {"site": "Np", "mean": 4.19, "tensor": [[4.45, -0.03, 0.18], [-0.15, 3.86, -0.36], [-0.02, -0.46, 4.27]]}, {"site": "S1", "mean": 3.81, "tensor": [[4.17, -0.2, -0.24], [0.43, 3.82, -0.7], [0.21, -0.2, 3.45]]}, {"site": "S2", "mean": 3.66, "tensor": [[4.09, 0.32, 0.21], [0, 2.87, -0.58], [0.22, -0.75, 4.03]]}, {"site": "O1", "mean": -1.61, "tensor": [[-2.38, -0.46, 0.55], [-0.36, -1.16, 0.14], [0.47, 0.21, -1.3]]}, {"site": "O2", "mean": -1.74, "tensor": [[-2.7, 0.58, -0.68], [0.4, -1.15, 0.22], [-0.64, 0.18, -1.37]]}, {"site": "O3", "mean": -1.61, "tensor": [[-1.08, 0.13, 0.03], [0.03, -2.17, 0.9], [0, 0.76, -1.57]]}, {"site": "O4", "mean": -1.68, "tensor": [[-1.07, -0.05, 0], [-0.03, -1.31, 0.93], [0.01, 1.04, -2.66]]}, {"site": "O5", "mean": -1.49, "tensor": [[-1.57, -0.07, -0.38], [0.05, -1.3, -0.25], [-0.35, -0.29, -1.62]]}, {"site": "O6", "mean": -1.51, "tensor": [[-1.51, -0.02, 0.61], [-0.11, -1.29, -0.12], [0.53, -0.14, -1.75]]}, {"site": "O7", "mean": -1.7, "tensor": [[-1.57, -0.56, 0.11], [-0.65, -2.22, -0.29], [0.01, -0.52, -1.32]]}, {"site": "O8", "mean": -1.59, "tensor": [[-2.0, 0.35, -0.33], [0.38, -1.33, -0.04], [-0.38, 0.03, -1.43]]}]}, "structure": {"cell": {"a": 5.437, "b": 7.007, "c": 8.382, "alpha": 86.26, "beta": 88.03, "gamma": 88.44}, "sites": [["K", "2i", 0.248, 0.348, 0.1808], ["Np", "2i", 0.3183, 0.1801, 0.6969], ["S", "2i", 0.224, 0.6927, 0.547], ["S", "2i", 0.2409, 0.8276, 0.0707], ["O", "2i", 0.0152, 0.716, 0.1041], ["O", "2i", 0.0275, 0.2267, 0.4794], ["O", "2i", 0.2153, 0.549, 0.6825], ["O", "2i", 0.2312, 0.9255, 0.9108], ["O", "2i", 0.2694, 0.9612, 0.199], ["O", "2i", 0.3275, 0.6107, 0.4008], ["O", "2i", 0.3911, 0.8515, 0.5793], ["O", "2i", 0.4616, 0.6963, 0.0778]], "relaxed_in": "r²SCAN", "starting_structure": "a measured one from the Crystallography Open Database"}, "ground_state": {"method": "r²SCAN", "program": "dft", "energy_above_hull_meV_per_atom": 0, "magnetic_order": "ferromagnetic", "kind_of_order_is_decided_in_this_method": false}, "notes_on_the_results": {"notes": ["The remaining notes are on the crystal's structure and ground state.", "The magnetic order is undecided, since the lowest states are too close to rank with confidence."]}, "run_times": {"this_property": ["HSE06 single point (24 atoms, 18 k-points, spin-polarised): 4.3 min on 16 vCPUs (AMD EPYC).", "HSE06 DFPT permittivity and Born charges with their ground state (24 atoms, 18 k-points, spin-polarised): 26 min on 32 vCPUs (AMD EPYC).", "Together these used 15 vCPU-hours."]}}